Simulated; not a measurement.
{"formula": "Ca2Sn", "space_group": "P6_3/mmc", "property": "Bader charges", "method": {"name": "r²SCAN, with Bader's analysis of the density", "program": "our DFT code", "known_error": "In our tests on over 100 crystals, our DFT code's and VASP's mean charges of an element differed by 0.01 e in the median, and by about 0.3 e at most, in perchlorates, where our DFT code's match a calculation with all the electrons."}, "notes": ["A Bader charge is not an oxidation state: in a salt it's usually smaller, and in an alloy it also counts how the atoms share the space.", "Our own script averages the atoms' charges, and gives any maximum of the density on a bond between two like atoms of a non-metal or metalloid to those atoms.", "Electrons between the atoms, as in an electride, count as an atom's unless the density has a maximum there.", "The values leave out spin–orbit coupling."], "caution": "The crystal's structure or ground state is in some doubt; see the notes after the results.", "values": {"mean_charges_e": {"Ca": 1.28, "Sn": -2.56}, "mean_basin_volumes_Å3": {"Ca": 16.6, "Sn": 56.9}}, "structure": {"cell": {"a": 5.378, "c": 7.194}, "sites": [["Ca", "2a", 0, 0, 0], ["Ca", "2c", "1/3", "2/3", 0.25], ["Sn", "2d", "1/3", "2/3", 0.75]], "relaxed_in": "r²SCAN", "starting_structure": "a calculated one from the Alexandria database"}, "ground_state": {"method": "r²SCAN", "program": "our DFT code", "energy_above_hull_meV_per_atom": 18, "magnetic_order": "none"}, "notes_on_the_results": {"notes": ["The remaining notes are on the crystal's structure and ground state.", "The crystal lies 18 meV per atom above another structure of this formula, one from the Materials Project in space group Pnma."]}, "run_times": {"this_property": ["Our DFT code, r²SCAN single point with Bader charges (6 atoms, 567 k-points): 18 s on 4 vCPUs (Intel Xeon)."]}}